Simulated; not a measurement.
{"formula": "Na2Ag2USe4", "space_group": "C2/m", "property": "band gap", "method": {"name": "HSE06, without phonons or spin–orbit coupling", "program": "dft", "known_error": "We have no test on such magnets, and in our tests on four magnetic dioxides of actinides HSE06 missed the measured gap by 0.3 eV on average."}, "notes": ["The least direct gap is taken within one spin.", "HSE06 with spin–orbit coupling isn't set up here for magnets.", "Spin–orbit coupling, which is left out, splits a partly filled f shell, and may change this gap markedly.", "Coordinates of k are in the reciprocal axes of the conventional cell.", "The remaining notes are on the crystal's structure and ground state.", "A partly filled 5f shell has several states in r²SCAN, and a calculation can end in one that is up to 0.1 eV per atom above the lowest, with another gap and another ranking of the magnetic orders.", "The ground state's moments on uranium are the spins alone, without the orbital moments that spin–orbit coupling brings. The real moments on uranium, and their order, may be quite different, or they may vanish.", "r²SCAN puts the filled 5f levels of uranium too high and the empty ones too low, so the real gap may be much wider than r²SCAN's.", "r²SCAN can choose the wrong magnetic order, or give one to a crystal that really has none."], "caution": "The crystal's structure or ground state is in some doubt; see the notes after the results.", "structure": {"cell": {"a": 13.865, "b": 4.242, "c": 9.748, "beta": 128.4}, "sites": [["Na", "4i", 0.3714, 0, 0.2502], ["Ag", "4i", 0.3063, 0, 0.6235], ["U", "2a", 0, 0, 0], ["Se", "4i", 0.0571, 0, 0.3384], ["Se", "4i", 0.3279, 0, 0.9103]], "relaxed_in": "r²SCAN", "starting_structure": "a calculated one, made by putting other elements into a structure from the Materials Project or the Crystallography Open Database and relaxing it with the learned potential PET-OMat"}, "values": {"band_gap_eV": 1.85, "gap_type": "indirect", "valence_top_at": "zone-boundary point k = (1, 0, −0.5)", "conduction_bottom_at": "zone-boundary point k = (0, 0, 0.5)", "least_direct_gap_eV": 1.96, "least_direct_gap_at": "zone-boundary point k = (1, 0, −0.5)", "band_gap_with_spin_orbit_eV": null}, "ground_state": {"method": "r²SCAN", "program": "dft", "energy_above_hull_meV_per_atom": 20, "band_gap_eV": 0.52, "magnetic_order": "ferromagnetic", "kind_of_order_is_decided_in_this_method": false}, "notes_on_the_results": {"notes": ["Both edges belong to the majority spin.", "The remaining notes are on the crystal's structure and ground state.", "The magnetic order is undecided, since the states that were compared may fill their orbitals differently.", "The gap depends on the magnetic order: on the k-points of the final runs in r²SCAN, an order with opposed spins at +9.5 meV per U has a gap about 0.3 eV wider than the given order's."]}, "run_times": {"this_property": ["HSE06 single point with band energies, 2 runs (9 atoms, 45 k-points, bands at 5 k-points, spin-polarised): 8.8 to 18 min each on 16 vCPUs (Intel Xeon).", "PBEsol+U single point, 2 runs (9 atoms, 24 k-points, spin-polarised): 6 to 70 s each on 4 vCPUs (AMD EPYC).", "PBEsol+U search for the lowest filling of the orbitals (9 atoms, 24 k-points, spin-polarised, light settings): 2.6 min on 4 vCPUs (AMD EPYC).", "Together these used 7.4 vCPU-hours."]}}